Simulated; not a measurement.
{"material": "amorphous As₃₉Sb₁₆Ge₈Te₃₇", "nominal_atomic_percent": {"As": 39.0, "Ge": 8.0, "Sb": 16.0, "Te": 37.0}, "how_its_cells_were_made": "A learned potential (a NEP) cooled 6 melts of about 100 atoms (starting temperature 1200 K) at 0.7 K/ps, under 0.3 GPa, and another, PET-MAD, annealed them. VASP, in r²SCAN+rVV10 without spin, then relaxed each glass's atoms and volume at 0 K. The melts were cooled under a load, which was chosen to bring six trial glasses near their measured densities. So fast a quench leaves more disorder than a real glass has, and the composition may really crystallise or unmix.", "cell": "Number 3 of 6. One cell's values scatter about the glass's.", "atoms_in_the_cell": {"As": 38, "Ge": 8, "Sb": 16, "Te": 36}, "structure": {"method": "A learned potential's quench, last relaxed in r²SCAN+rVV10 by our DFT code.", "cubic_cell_side_angstrom": 14.462, "positions_angstrom": {"As": [[1.33, 11.66, 8.76], [3.77, 7.41, 7.19], [7.43, 1.28, 5.93], [13.82, 13.64, 10.88], [11.35, 7.32, 5.62], [8.87, 13.6, 0.04], [4.25, 1.07, 4.4], [9.32, 5.94, 5.65], [10.27, 13.28, 4.09], [7.0, 11.17, 1.5], [5.84, 5.85, 1.36], [2.9, 3.51, 1.4], [12.62, 3.7, 5.91], [10.18, 14.1, 8.02], [4.88, 3.2, 10.56], [4.2, 4.8, 4.47], [6.75, 13.62, 8.87], [1.91, 0.77, 3.82], [5.41, 6.85, 5.38], [3.5, 5.77, 2.21], [0.49, 13.45, 13.56], [0.5, 2.56, 9.57], [10.89, 8.91, 3.72], [14.11, 10.2, 11.46], [11.42, 1.42, 9.24], [12.47, 11.61, 10.2], [5.26, 4.72, 13.66], [1.02, 9.32, 9.56], [13.64, 9.09, 7.96], [13.69, 0.51, 8.77], [11.02, 0.47, 5.83], [11.98, 7.99, 14.37], [1.09, 2.98, 3.01], [8.19, 1.08, 8.25], [9.52, 2.31, 5.08], [10.32, 3.91, 6.83], [13.45, 11.57, 7.94], [6.69, 4.83, 9.89]], "Ge": [[4.8, 6.38, 9.24], [12.74, 8.23, 12.03], [12.39, 5.56, 4.27], [7.0, 5.77, 12.23], [4.76, 2.12, 2.25], [4.41, 2.29, 8.25], [2.05, 2.62, 7.54], [7.03, 9.98, 3.64]], "Sb": [[5.83, 0.08, 11.21], [11.87, 4.92, 10.03], [0.85, 3.29, 13.35], [9.67, 11.41, 1.32], [2.4, 11.11, 6.36], [13.38, 9.86, 1.34], [11.56, 0.4, 11.77], [10.72, 11.02, 5.47], [3.22, 11.27, 0.61], [13.12, 5.68, 0.62], [7.99, 2.61, 14.27], [6.96, 8.52, 12.21], [7.01, 13.69, 2.25], [10.21, 9.13, 8.42], [9.04, 12.23, 11.78], [3.48, 6.67, 13.11]], "Te": [[10.46, 7.56, 10.8], [8.24, 7.27, 7.63], [0.73, 8.88, 5.83], [1.97, 4.85, 6.04], [7.83, 11.2, 5.78], [13.59, 5.27, 7.78], [5.21, 8.57, 0.0], [1.54, 13.31, 1.53], [8.57, 8.0, 2.93], [2.0, 1.41, 11.47], [6.3, 12.06, 12.46], [0.92, 0.64, 6.23], [2.88, 4.88, 10.26], [12.56, 2.99, 12.42], [4.69, 9.83, 7.68], [8.13, 1.73, 11.52], [9.79, 9.95, 13.31], [8.05, 10.49, 9.55], [4.64, 8.83, 3.82], [14.41, 6.62, 2.99], [13.86, 11.47, 4.32], [14.1, 1.88, 1.02], [6.82, 3.69, 2.7], [4.39, 8.39, 10.9], [2.52, 12.09, 12.45], [1.49, 8.99, 0.58], [4.41, 14.19, 7.85], [5.27, 0.45, 0.33], [9.3, 4.98, 13.24], [10.91, 4.87, 2.23], [6.2, 3.5, 6.71], [10.26, 1.19, 0.85], [12.81, 11.91, 13.83], [14.15, 6.21, 11.19], [12.61, 13.63, 2.98], [4.65, 12.98, 3.94]]}}, "density": {"method": "The volume that VASP's r²SCAN+rVV10 gave after the learned potential's quench.", "known_error": "It was about 4% under the measured density in 32 chalcogenide glasses and films.", "g_per_cm3": 5.47}, "thermal_conductivity": {"method": "Calculated by the harmonic theory of Allen and Feldman, in r²SCAN+rVV10 without spin, by our plane-wave PAW DFT code. That relaxed the cell's atoms again at its volume, to 0.003 eV/Å, and found its force constants by perturbation theory, at 300 eV and Γ. They were interpolated to 4×4×4 wavevectors, with the long-ranged forces of the Born charges. A mode's diffusivity sums its couplings to the others by the heat flux, and we gave that sum's delta function a Gaussian's standard deviation of 0.35 meV, which is four spacings of the lower half of the modes. The modes have Bose–Einstein statistics, and the structure is frozen at every temperature. Anharmonicity, the long free paths of sound waves, any electrons' heat and a film's interfaces are left out.", "known_error": "It usually reads low, and it failed its check on changes. For about 35 chalcogenide glasses and films at room temperature, it gave a median of about 0.75 of the measured value, and 0.6 to 1.15 for eight in ten. Most bulk selenides read about 0.7, as did Ge₂Sb₂Te₅, the best-measured film, while one laboratory's films and two Te-rich glasses mostly read high. It followed the changes among bulk Ge–Ga–Se glasses, but among like tellurides it did worse than assuming none. Other temperatures are unchecked, and many such glasses soften or crystallise below 600 K.", "at_300_k_w_per_m_k": 0.138, "along_x_y_and_z_at_300_k_w_per_m_k": [0.117, 0.132, 0.163], "by_temperature_w_per_m_k": {"100 K": 0.128, "150 K": 0.134, "200 K": 0.136, "250 K": 0.137, "300 K": 0.138, "400 K": 0.138, "500 K": 0.139, "600 K": 0.139}}, "dielectric_response": {"method": "Perturbation theory in r²SCAN+rVV10 by our DFT code, on one shifted k-point, with the ions' part from the harmonic modes at Γ. One soft mode can dominate that part in a cell.", "known_error": "These weren't checked against measurements, and defect levels in a quenched cell's gap can inflate them. In 99 chalcogenide cells the electronic constant was a median 6% above that of a method in VASP, and the static one 9%. In this cell, the program warned that the k-points may be too few for this response.", "electronic_dielectric_constant": 17.6, "static_dielectric_constant": 27.3, "mean_born_charges_e": {"As": 0.1, "Ge": 1.81, "Sb": 2.5, "Te": -1.62}}, "run_times": ["r²SCAN+rVV10 relaxation, perturbation theory with a field and Allen–Feldman sums in our DFT code (98 atoms): 931 s on 16 vCPUs (AMD EPYC)."]}